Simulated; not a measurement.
{"formula": "Mg2In2S5", "space_group": "R3m", "property": "one free layer's structure and bands, and the energy to peel it off the crystal", "method": {"name": "r²SCAN+rVV10", "program": "dft", "known_error": "In our tests its exfoliation energies lay within the wide scatter of measurements for three crystals and 35% under the one measurement for a fourth, and of gapless layers only graphene has been compared, whose work function it put 0.3 eV too low."}, "notes": ["Energies are for each Å² that the layer has in the crystal.", "The layer is polar, so its work functions are for its lower face and then its upper one, by the heights in its structure.", "The layer's values leave out spin–orbit coupling.", "The layer was relaxed with about 14 Å of vacuum between its images, keeping its symmetry, and wasn't tested for distortions or unstable vibrations. Its cell is converged to about 0.3% by its stress, with any steps made between relaxations in fixed cells.", "The space group and the ground state are the bulk crystal's, as are the sizes of the errors in the later notes, though their warnings about the method hold for the layer too.", "The remaining notes are on the crystal's structure and ground state.", "The gap in r²SCAN+rVV10 is typically 20 to 30% too narrow, by our tests."], "caution": "Some of these results are doubtful; see the notes after them.", "values": {"exfoliation_energy_meV_per_Å2": 62.9, "exfoliation_energy_meV_per_atom": 99, "exfoliation_energy_without_relaxing_the_layer_meV_per_Å2": 84.2, "layer_band_gap_eV": 0.0, "layer_work_function_eV": [7.16, 3.59], "layer_step_in_vacuum_level_eV": 3.57, "layer_magnetic_order": "none", "layer_thickness_between_outermost_nuclei_Å": 12.62, "layer_strain_when_freed_percent": -1.6, "layer_spacing_in_the_crystal_Å": 14.64, "shortest_contact_between_layers_Å": 3.05}, "structure": {"free_layer": {"layer_group_in_its_standard_setting": "p3m1", "cell": {"a": 3.986, "b": 3.986, "gamma": 120.0}, "columns": ["element", "x", "y", "height_Å"], "atoms": [["Mg", 0.3333, 0.6667, -5.816], ["Mg", 0.0, 0.0, 1.847], ["In", 0.6667, 0.3333, -1.962], ["In", 0.3333, 0.6667, 5.3], ["S", 0.6667, 0.3333, -6.309], ["S", 0.3333, 0.6667, -3.175], ["S", 0.0, 0.0, -0.472], ["S", 0.3333, 0.6667, 2.829], ["S", 0.0, 0.0, 6.309]], "relaxed_in": "r²SCAN+rVV10"}, "bulk_crystal": {"cell": {"a": 4.049, "c": 43.906}, "sites": [["Mg", "3a", 0, 0, 0], ["Mg", "3a", 0, 0, 0.1615], ["In", "3a", 0, 0, 0.4103], ["In", "3a", 0, 0, 0.5808], ["S", "3a", 0, 0, 0.0916], ["S", "3a", 0, 0, 0.2189], ["S", "3a", 0, 0, 0.3524], ["S", "3a", 0, 0, 0.4798], ["S", "3a", 0, 0, 0.9457]], "relaxed_in": "r²SCAN+rVV10", "starting_structure": "a calculated one from the Alexandria database"}}, "ground_state": {"method": "r²SCAN+rVV10", "program": "dft", "energy_above_hull_meV_per_atom": 117, "magnetic_order": "none"}, "notes_on_the_results": {"notes": ["The shortest contact between the crystal's layers is In–S, which may be partly a chemical bond, unlike those in the van der Waals crystals of our tests.", "The longer bonds between the layers would make the crystal count as three-dimensional if all were about 0.1 Å shorter, so calling it layered says little about how firmly the layers hold."]}, "run_times": {"this_property": ["r²SCAN+rVV10 single point, 8 runs (9 atoms): from 8 s (72 k-points) to 17 s (196 k-points, cell with vacuum) on 4 vCPUs (AMD EPYC), summing to 93 s.", "r²SCAN+rVV10 relaxation in a fixed cell, 3 runs (9 atoms, 36 k-points, cell with vacuum): from 17 s (5 steps) to 23 s (7 steps) on 4 vCPUs (AMD EPYC), summing to 59 s.", "r²SCAN+rVV10 single point with band energies (9 atoms, 196 k-points, bands at 121 k-points, cell with vacuum): 13 s on 16 vCPUs (AMD EPYC).", "Together these used 14 vCPU-minutes."]}}